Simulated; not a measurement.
{"formula": "SrCaIrGa", "space_group": "R3m", "property": "electric field gradients and quadrupole couplings", "method": {"name": "r²SCAN+rVV10", "program": "dft", "known_error": "These runs use's own PAW data, which differ from the ground state's."}, "notes": ["The gradients are for atoms at rest. Vzz is the tensor's principal value of largest size. A coupling is the size of eQVzz/h, for the isotope's tabulated quadrupole moment Q (Stone, IAEA, INDC(NDS)-0833, 2021).", "Spin–orbit coupling is left out, which can move the gradients at and beside Ir. In our tests it moved some heavy elements' by next to nothing, and Bi's in Bi₂Se₃ by over half."], "caution": "Some of these results are doubtful; see the notes after them.", "structure": {"cell": {"a": 4.262, "c": 23.01}, "sites": [["Sr", "3a", 0, 0, 0], ["Ca", "3a", 0, 0, 0.1719], ["Ir", "3a", 0, 0, 0.4244], ["Ga", "3a", 0, 0, 0.7586]], "relaxed_in": "r²SCAN+rVV10", "starting_structure": "a calculated one from the Alexandria database"}, "values": {"sites": {"Sr": {"Vzz_1e21_V_per_m2": -1.7, "asymmetry": 0.0, "isotope": "87Sr", "quadrupole_coupling_size_MHz": 12.5, "highest_NQR_line_MHz": 2.09}, "Ca": {"Vzz_1e21_V_per_m2": 0.2, "asymmetry": 0.0, "isotope": "43Ca", "quadrupole_coupling_size_MHz": 0.194, "highest_NQR_line_MHz": 0.042}, "Ir": {"Vzz_1e21_V_per_m2": 14.4, "asymmetry": 0.0, "Vzz_axis": "along c", "isotope": "191Ir", "quadrupole_coupling_size_MHz": 283, "highest_NQR_line_MHz": 142}, "Ga": {"Vzz_1e21_V_per_m2": 12.7, "asymmetry": 0.0, "isotope": "69Ga", "quadrupole_coupling_size_MHz": 52.4, "highest_NQR_line_MHz": 26.2}}}, "ground_state": {"method": "r²SCAN+rVV10", "program": "dft", "energy_above_hull_meV_per_atom": 43, "magnetic_order": "none"}, "notes_on_the_results": {"notes": ["By Löwdin's projections in the DFT code, Ir's d orbitals hold 8.25 electrons, and dxy + dx²−y² − (dxz + dyz)/2 − dz² is −0.15, with z along the axis of Vzz. These counts move charge from anions to cations, so they compare only between sites with like neighbours, and to about 0.03 electron. A positive imbalance makes Vzz more positive, but uneven p orbitals, which aren't counted, often outweigh it.", "The gradient at Ir is less sure than the known error says.", "At Sr, Ca and Ga, a coarser mesh of k-points may change the gradient by up to a quarter, or by 0.04 × 10²¹ V/m² where it is small."]}, "run_times": {"this_property": ["r²SCAN+rVV10 single point with electric field gradients (4 atoms, 8,788 k-points): 5.0 min on 4 vCPUs (Intel Xeon).", "r²SCAN+rVV10 single point with electric field gradients on a coarser k-mesh as a check (4 atoms, 4,000 k-points): 96 s on 4 vCPUs (Intel Xeon).", "r²SCAN+rVV10 single point (4 atoms, 2,048 k-points): 35 s on 4 vCPUs (AMD EPYC).", "Together these used 29 vCPU-minutes."]}}